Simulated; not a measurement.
{"step": "AlH3Cl* + TiCl3* → TiHCl3* + AlH2Cl*", "face": "γ-TiAl(110)", "about": "Part of a network of reactions for the thermal atomic layer deposition of TiAl on itself. The slab was cut from the crystal at rev-vdW-DF2's lattice (a = 2.808, c = 4.064 Å), and is 8.4 Å thick, with its lowest 57% of atoms held and Al outermost. Its indices are those of the usual four-atom cell, whose a is √2 times that one. In rev-vdW-DF2 it had the lowest surface energy, by only 1 to 3%, of 8 endings of 5 low-index faces that aren't polar, each in its smallest cell, at chemical potentials midway between those of the film's equilibria with its two neighbouring solids. In rev-vdW-DF2's tests of this slab with Cl, CO and an adatom, a finer k-mesh than the energies' moved an energy of adsorption by up to 0.02 eV (1.3%), a wider cell (where the site was the same) by 0.02 eV (1.4%), and more held layers by 0.09 eV (6.0%), where the percentages are of those energies' mean size. The film is taken to be this form of the crystal, though it may grow in another, or be amorphous. The clean slab has no moment in rev-vdW-DF2, but r²SCAN+rVV10 has a magnetic state that is 5 meV an atom lower, which isn't used.", "method": "Plane-wave PAW DFT in our DFT code. rev-vdW-DF2 made the structures and vibrations, from starts that learned potentials proposed, and r²SCAN+rVV10, optB88-vdW and RPBE are single points on those structures. optB88-vdW is close kin to rev-vdW-DF2, so their agreement shows little, and RPBE has no dispersion, so it binds large fragments too weakly. A star marks what is adsorbed. Each fragment is alone in its cell on a clean face, where a film that grows is crowded and rough. Energies are electronic, with no zero-point energy unless they say so. The slab is Al48Ti36, with its lowest 48 atoms held, in a cell of 1.37 nm² by 25 Å, with a dipole correction. Its k-mesh is 2×2 shifted for structures and 3×3 for energies, which are extrapolated from a Gaussian smearing of 0.2 eV. Each energy had a search for lower electronic states. rev-vdW-DF2's also tested for a magnet, and the other methods have spin only where it found one. Wavenumbers are with the slab held still, so by the reduced mass the stretch of a bond to one of its atoms is too low, by up to about half where that atom is much the lighter. Reactants and products are each at their lowest found, and apart, from runs that aren't among those timed here. Atoms count as bonded within 1.22 times the sum of their covalent radii plus 0.1 Å, and hollows of different stacking aren't told apart.", "search": "The learned potential PET-MAD began 18 scans and 40 guesses with the bonds half made, and refined the lowest, which it also tried at 24 other places. Another learned potential climbed from 32 copies of the lowest tops. DFT tried 3 of the lowest paths, and a lower one may exist. Moves between sites and conformers are taken to be faster than the step. One calculator jumped between all these structures, which is the likely cause of any warning on its trajectory's energy.", "known_errors": ["Against 15 barriers of small molecules on Ru, Rh, Ir and NiAl, derived from measurements (three are those of functionals that match molecular beams, one of them RPBE), the mean absolute error was 0.41 eV (46% of the mean size) in rev-vdW-DF2, 0.50 (55%) in r²SCAN+rVV10, 0.35 (39%) in optB88-vdW and 0.16 (18%) in RPBE. On average rev-vdW-DF2 put the 7 from the gas 0.56 eV (77%) too low, the 5 splittings on the surface 0.29 eV (31%) too low and the 3 recombinations 0.28 eV (22%) too high. In rev-vdW-DF2, 29 differences between them of over 0.2 eV (0.87 on average) were 58% off, and 86% had the right sign. So rev-vdW-DF2 missed our pass mark (0.2 eV and 25%, with differences under 50% off and 85% right in sign). RPBE met it. Trends between faces are barely tested. No measured case had a halogen, a precursor or a large ligand, or was on Mo or a silicide.", "In all 26 whole reactions that were checked against tabulated enthalpies (of metal halides, carbonyls and RuO₄), all four methods put the way from the gaseous precursor to the film too far uphill, by a mean 1.6 to 1.9 eV a molecule (47% to 57% of the mean size). Their spread doesn't show this error, and how it's shared among the steps is unknown.", "A random 162 steps were searched again on PET-MAD alone, about three times as hard and from another seed. In rev-vdW-DF2 its top was over 0.1 eV lower (about 14% of a typical barrier) in 24, and that much higher in 11. Only 10 of the lower ones were converged saddles that lead to the products, and those were at most 0.5 eV lower.", "As a test of the program alone, VASP made r²SCAN+rVV10 single points on the same structures for 1099 steps of smaller fragments without spin. Its barriers differed from our DFT code's by a mean 0.004 eV (0.6% of their mean size), and by at most 0.03."], "outcome": "The top is a saddle that was converged on DFT's forces, with a negative curvature along its mode. DFT relaxations from its two sides gave the structures before and after it. Those could stop at 0.05 eV/Å, so either may be a shelf and no true minimum.", "top_above_the_reactants_eV": {"rev-vdW-DF2": 0.11, "r²SCAN+rVV10": 0.08, "optB88-vdW": 0.12, "RPBE": 0.23, "range": "0.15 eV, 111% of their mean size (0.04 eV without RPBE)"}, "reaction_energy_eV": {"rev-vdW-DF2": -0.28, "r²SCAN+rVV10": -0.32, "optB88-vdW": -0.27, "RPBE": -0.19, "range": "0.13 eV, 49% of their mean size (0.05 eV without RPBE)", "signs": "agree"}, "rates": {"about": "By transition-state theory, at kT/h over the highest in free energy of the top and the two sides, with no tunnelling, diffusion or count of equivalent paths. Where two fragments meet, a constant is per site, and is to be multiplied by both coverages. The adsorbate's atoms vibrate harmonically on a rigid slab, with imaginary modes and those under 50 cm⁻¹ raised to that, which understates the entropy of what is loosely bound.", "°C": [200, 300, 400], "forward": {"rev-vdW-DF2_zero_point_change_to_the_top_eV": -0.03, "rev-vdW-DF2_prefactor_over_the_top_at_300_°C_per_s": "3.5e+12", "log10_rate_constant_per_s": {"rev-vdW-DF2": [11.7, 11.9, 12.0], "r²SCAN+rVV10": [12.0, 12.1, 12.2], "optB88-vdW": [11.5, 11.7, 11.9], "RPBE": [10.4, 10.8, 11.1], "range": [1.6, 1.3, 1.1], "range_without_RPBE": [0.5, 0.4, 0.3]}}, "backward": {"rev-vdW-DF2_zero_point_change_to_the_top_eV": -0.07, "rev-vdW-DF2_prefactor_over_the_top_at_300_°C_per_s": "1.3e+13", "log10_rate_constant_per_s": {"rev-vdW-DF2": [9.6, 10.3, 10.8], "r²SCAN+rVV10": [9.5, 10.2, 10.7], "optB88-vdW": [9.5, 10.2, 10.7], "RPBE": [9.3, 10.0, 10.5], "range": [0.3, 0.3, 0.3], "range_without_RPBE": [0.1, 0.1, 0.1]}}}, "in_rev-vdW-DF2": {"apart": {"AlH3Cl*": "Al to 4 Al and 1 Ti; H to 2 Ti; H to 1 Al (×2)", "TiCl3*": "Ti to 4 Al and 1 Ti; Cl to 1 Al (×3)", "AlH2Cl*": "Al to 4 Al and 1 Ti; H to 1 Al and 2 Ti; H to 1 Al", "TiHCl3*": "Ti to 4 Al and 1 Ti; Cl to 1 Al (×3); H to 1 Al"}, "along_the_path": {"before": {"eV_against_the_top_on_the_structures_mesh": -0.08, "parting_Al1–H3_Å": 1.79, "forming_H3–Ti6_Å": 3.28, "bonded": "Al to 4 Al and 1 Ti; H to 1 Al (×2); H to 1 Al and 2 Ti; Ti to 4 Al and 1 Ti; Cl to 1 Al (×3)"}, "top": {"eV_against_the_top_on_the_structures_mesh": 0.0, "parting_Al1–H3_Å": 2.17, "forming_H3–Ti6_Å": 2.69, "bonded": "Al to 4 Al and 1 Ti; H to 1 Al (×2); H to 1 Al and 2 Ti; Ti to 4 Al and 1 Ti; Cl to 1 Al (×3)"}, "after": {"eV_against_the_top_on_the_structures_mesh": -0.45, "parting_Al1–H3_Å": 3.33, "forming_H3–Ti6_Å": 1.86, "bonded": "Al to 4 Al and 1 Ti; H to 1 Al (×2); H to 1 Al and 2 Ti; Ti to 4 Al and 1 Ti; Cl to 1 Al (×3)"}}, "at_the_top": {"bonds_to_the_slab_Å": {"Al1–Ti(s)": [2.7], "Al1–Al(s)": [2.77, 2.8, 2.95, 2.97], "H3–Al(s)": [1.7], "H4–Al(s)": [1.8], "H5–Ti(s)": [1.84, 1.86], "H5–Al(s)": [1.89], "Ti6–Ti(s)": [2.71], "Ti6–Al(s)": [2.85, 2.9, 2.91, 2.93], "Cl7–Al(s)": [2.38], "Cl8–Al(s)": [2.35], "Cl9–Al(s)": [2.48]}, "own_bonds_Å": {"Al1–Cl2": 2.13, "Al1–H4": 1.79, "Ti6–Cl7": 2.39, "Ti6–Cl8": 2.43, "Ti6–Cl9": 2.35}, "bader_charge_e": -2.93, "bader_charges_e": {"Al1": 1.36, "Cl2": -0.81, "H3": -0.76, "H4": -0.81, "H5": -0.85, "Ti6": 1.17, "Cl7": -0.75, "Cl8": -0.75, "Cl9": -0.72}, "work_function_eV": {"clean": 4.29, "with_it": 4.91}, "d_band_centre_of_the_bonded_atoms_when_clean_eV": 1.13, "largest_move_of_a_slab_atom_Å": 0.33, "wavenumbers_cm-1": "505i 50 55 59 77 87 121 134 134 146 165 169 181 196 229 279 297 346 493 598 625 645 1092 1167 1298 1348 1462", "structure_Å": "Al1 0.00 0.00 1.41; Cl2 0.31 1.13 3.20; H3 1.73 -1.28 1.71; H4 -1.31 -1.14 1.83; H5 -0.38 -1.31 -0.17; Ti6 4.00 -2.72 1.52; Cl7 2.24 -4.06 2.42; Cl8 5.64 -4.26 2.42; Cl9 5.25 -0.94 2.41; Ti(s) -0.05 0.11 -1.29; Al(s) 2.05 -1.25 0.04; Al(s) -2.21 -1.30 0.29; Al(s) 2.05 1.52 -0.06; Al(s) -2.10 1.53 -0.03; Ti(s) -0.11 -2.69 -1.39; Ti(s) 4.05 -2.70 -1.18; Al(s) 6.15 -4.10 0.13; Al(s) 1.91 -4.10 0.07; Al(s) 6.11 -1.27 0.11"}}, "doubts": ["Some of these results are doubtful; see the notes after them."], "notes_on_the_results": {"doubts": ["AlH3Cl* is 0.11 eV higher in rev-vdW-DF2 in the lowest pose found with no bond past the usual limit.", "TiCl3* has a moment, but r²SCAN+rVV10 would make the whole slab a magnet. So that method ran without spin, and its energy includes rev-vdW-DF2's change with spin, of -0.01 eV.", "TiCl3* has a moment in RPBE that differs from rev-vdW-DF2's by over 2 μB, so that energy may include the slab's own magnetism.", "AlH2Cl* is 0.14 eV higher in rev-vdW-DF2 in the lowest pose found with no bond past the usual limit."]}, "run_times": ["a search for a fragment's poses with the learned potential PET-MAD (89 atoms): 257 s on 16 vCPUs (Intel Xeon).", "a search for a step's saddles with the learned potential PET-MAD (93 atoms): 1,171 s on 16 vCPUs (AMD EPYC).", "rev-vdW-DF2 search for a saddle and its ends in our DFT code, with the learned potential PET-MAD choosing the steps, 6 runs (93 atoms): 139 to 1,030 s each on 16 vCPUs (AMD EPYC, Intel Xeon).", "rev-vdW-DF2 relaxation of a slab in our DFT code (84 atoms): 24 s on 16 vCPUs (AMD EPYC).", "rev-vdW-DF2 single point on a slab in our DFT code, with a search for lower electronic states, 3 runs (84 to 93 atoms): 22 to 386 s each on 16 vCPUs (AMD EPYC).", "r²SCAN+rVV10 single point on a slab in our DFT code, with a search for lower electronic states, 2 runs (84 to 93 atoms): 85 to 137 s each on 16 vCPUs (AMD EPYC).", "optB88-vdW single point on a slab in our DFT code, with a search for lower electronic states, 2 runs (84 to 93 atoms): 35 to 144 s each on 16 vCPUs (AMD EPYC, Intel Xeon).", "RPBE single point on a slab in our DFT code, with a search for lower electronic states, 2 runs (84 to 93 atoms): 26 to 55 s each on 16 vCPUs (AMD EPYC, Intel Xeon).", "searches for saddles and their ends with a learned potential, and not DFT (93 atoms): 23 s on one shared H100.", "rev-vdW-DF2 force constants of an adsorbate by finite differences in our DFT code, 2 runs (93 atoms): 393 to 521 s each on 16 vCPUs (AMD EPYC, Intel Xeon)."]}